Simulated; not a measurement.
{"formula": "Nb2Ir2SnGe", "space_group": "Pm", "property": "refractive index and optical absorption", "method": {"name": "r²SCAN by independent particles, moved to HSE06's gap, without excitons, local fields, phonons or spin–orbit coupling", "program": "dft", "known_error": "In our tests on 54 crystals with direct gaps over 1.2 eV, it missed the refractive index measured below the gap by 3% on average, while Abbe numbers were about a quarter too high, and absorption near the edge was often only half the measured."}, "notes": ["If p, d or f levels of Ir form a band edge, spin–orbit coupling mixes them, which can brighten a weak or forbidden transition, though not one that parity forbids.", "The onsets share the error of HSE06's gap. In our tests on nine compounds of Pd, Pt or Ir without moments, none an oxide, fluoride or chloride, HSE06 missed the measured gap by 0.3 eV on average, either way.", "The remaining notes are on the crystal's structure and ground state.", "In an intermetallic compound, boride, carbide or silicide of a transition metal, the gap in r²SCAN can be too wide as well as too narrow."], "caution": "Some of these results are doubtful; see the notes after them.", "values": {"refractive_index_at_long_wavelengths": 4.18, "electronic_permittivity": 17.4, "refractive_index_at_589_nm": 5.53, "refractive_index_at_589_nm_by_polarisation": {"along b": 5.52, "at 13° from a": 5.53, "at 32° from c": 5.55}, "birefringence_at_long_wavelengths": 0.008, "birefringence_at_589_nm": 0.036, "abbe_number": null, "onset_of_direct_absorption_at_1_per_μm_eV": 1.81, "onset_above_band_gap_eV": 0.59, "onset_of_direct_absorption_at_10_per_μm_eV": 2.17, "direct_absorption_at_589_nm_per_μm": 7.9, "efficiency_of_an_ideal_solar_cell_0.5_μm_thick_by_direct_absorption_percent": 17.3}, "structure": {"cell": {"a": 10.559, "b": 4.308, "c": 10.571, "beta": 109.48}, "sites": [["Nb", "1a", 0, 0, 0], ["Nb", "1a", 0.2442, 0, 0.752], ["Nb", "1a", 0.4945, 0, 0.4897], ["Nb", "1a", 0.7496, 0, 0.2473], ["Nb", "1b", 0.1217, 0.5, 0.3664], ["Nb", "1b", 0.37, 0.5, 0.1227], ["Nb", "1b", 0.6263, 0.5, 0.8763], ["Nb", "1b", 0.8697, 0.5, 0.6218], ["Ir", "1a", 0.2433, 0, 0.9992], ["Ir", "1a", 0.4975, 0, 0.7479], ["Ir", "1a", 0.7404, 0, 0.4909], ["Ir", "1a", 0.9997, 0, 0.2433], ["Ir", "1b", 0.1199, 0.5, 0.6294], ["Ir", "1b", 0.3699, 0.5, 0.3643], ["Ir", "1b", 0.6293, 0.5, 0.1282], ["Ir", "1b", 0.878, 0.5, 0.8781], ["Sn", "1a", 0.4976, 0, 0.9995], ["Sn", "1a", 0.7478, 0, 0.7469], ["Sn", "1a", 0.9971, 0, 0.4964], ["Sn", "1b", 0.3703, 0.5, 0.6204], ["Ge", "1a", 0.247, 0, 0.2459], ["Ge", "1b", 0.1215, 0.5, 0.8748], ["Ge", "1b", 0.6215, 0.5, 0.37], ["Ge", "1b", 0.8742, 0.5, 0.1228]], "relaxed_in": "r²SCAN", "starting_structure": "a calculated one from the Open Quantum Materials Database"}, "ground_state": {"method": "r²SCAN", "program": "dft", "energy_above_hull_meV_per_atom": 16, "magnetic_order": "none"}, "notes_on_the_results": {"notes": ["Every transition is moved up by 0.45 eV, which makes the least direct gap 1.55 eV, as in HSE06. The band gap in HSE06 is 1.22 eV, and without phonons nothing is absorbed between the two.", "The transition across r²SCAN's least direct gap, at Γ, is weak: its Kane energy 2|p|²/m is 0.01 eV, as a mean over polarisations. The first transition at that point whose mean Kane energy is 1 eV or more lies 0.32 eV higher.", "The polarisations' onsets lie close together: their spread, from where one reaches 1 per μm to where all do, is 0.06 eV.", "Up to 9 eV, the mean ε₂, smoothed by 0.1 eV, has peaks of 32 at 2.7 eV and 20 at 5.0 eV.", "Light of 589 nm lies above the direct gap, so the index there is the real part of a complex one, which we haven't tested and which can change fast with the wavelength. The mean index rises by 1.3236 from 656 to 486 nm, for an Abbe number of 3.4, which doesn't count, since the crystal absorbs at or near those wavelengths.", "Sunlight (AM1.5G) offers 39.0 mA/cm² above the band gap of 1.22 eV, of which a film 500 nm thick on a mirror, with no reflection at its front, absorbs 20.7 by direct transitions. With only the radiative loss of a perfect absorber with that gap, a film's efficiency would be 17.3%. With so indirect a gap a real film also absorbs with a phonon's help, as silicon does, and could be far more efficient.", "Spin–orbit coupling, which is left out, narrows the least direct gap by 0.07 eV, and may move the onsets by as much."]}, "run_times": {"this_property": ["HSE06 single point with band energies (24 atoms, 48 k-points, bands at 7 k-points): 1.7 min on 32 vCPUs (AMD EPYC).", "r²SCAN single point with independent-particle optics (24 atoms, 72 k-points, 36-point k-mesh for the optics, 345 bands, k·p interpolation between the k-points): 2.4 min on 16 vCPUs (AMD EPYC).", "r²SCAN single point with independent-particle optics (24 atoms, 72 k-points, 1 k-point for the optics, 113 empty bands): 64 s on 16 vCPUs (AMD EPYC).", "Together these used 1.8 vCPU-hours."]}}